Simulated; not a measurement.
{"series": "Wet etching by H₃PO₄, with 3 further water molecules: SiF₃ bound to SiH₃ through a bridge", "what_changes": "the bridge", "about": "These values are gathered from the members' own records, and the series may have further members that aren't given here. A pair of members is compared in the methods that have both. The methods disagree on it if two put it in opposite orders, each by more than any stated margin, and it's otherwise too close to tell if one is within that margin. Signs are counted likewise. A percentage is null where the mean size is within the margin. Agreement between methods doesn't show that they're right.", "quantities": [{"quantity": "the free-energy barrier at 25 °C, in kJ/mol, as the largest rise from the separate reactants, their complex or an intermediate", "methods_and_checks": ["Each cluster is a free molecule, whose name gives the bond that breaks after a dash, or as atoms 1 and 2 of its SMILES, and one step's rate isn't a film's etch rate. The functionals' values are def2-TZVPD single points by PySCF 2.15.1, in SMD water unless another continuum is named, on B3LYP-D4's structures, which a learned potential proposed, and with B3LYP-D4's vibrations. Any CCSD(T) is Psi4 1.11's DLPNO, with MP2's correction to the basis limit and ωB97M-V's solvation. The separate reactants are the cluster alone, and the etchant with its waters, each at 1 mol/L but for water, which is pure. Every method's barrier is along the path whose top is the lowest found by ωB97M-V, though it may start from a minimum beside that path, and every method's highest free energy is on that same path, which needn't be the lowest by the other methods. These calculations missed their check against measurements. ωB97M-V's barriers are 13 kJ/mol (17%) off on average for molecules in water, and order 49 of 53 clearly different pairs rightly, but its differences are about as far off as the measured ones are large. Against films' etch rates it's 27 kJ/mol (30%) off for Si, Ge and their compounds, and 44 (54%) too low for metals' oxides. It orders only 24 of 35 clear pairs of films rightly, and wrongly makes nitride faster than silica in dilute HF, and Ge slower than Si in H₂O₂."], "members": [{"member": "SiF₃–OSiH₃", "note": "Associative.", "ωB97M-V": 49.6, "PBE0-D3(BJ)": 52.0, "r²SCAN-D4": 42.1, "LC-ωPBE-D3(BJ)": 48.5, "ωB97M-V in C-PCM": 56.8}, {"member": "SiF₃–NHSiH₃", "note": "Associative.", "ωB97M-V": 43.8, "PBE0-D3(BJ)": 42.0, "r²SCAN-D4": 38.8, "LC-ωPBE-D3(BJ)": 47.2, "CCSD(T)": 43.4, "ωB97M-V in C-PCM": 44.0}, {"member": "SiF₃–N(SiH₃)₂", "note": "Associative.", "ωB97M-V": 44.0, "PBE0-D3(BJ)": 37.8, "r²SCAN-D4": 32.6, "LC-ωPBE-D3(BJ)": 36.0, "CCSD(T)": 60.4, "ωB97M-V in C-PCM": 47.8}, {"member": "SiF₃–CH₂SiH₃", "note": "Associative.", "ωB97M-V": 149.5, "PBE0-D3(BJ)": 148.6, "r²SCAN-D4": 133.7, "LC-ωPBE-D3(BJ)": 147.0, "ωB97M-V in C-PCM": 150.7}]}, {"quantity": "the path's highest free energy above the separate reactants at 25 °C, in kJ/mol", "methods_and_checks": ["Each cluster is a free molecule, whose name gives the bond that breaks after a dash, or as atoms 1 and 2 of its SMILES, and one step's rate isn't a film's etch rate. The functionals' values are def2-TZVPD single points by PySCF 2.15.1, in SMD water unless another continuum is named, on B3LYP-D4's structures, which a learned potential proposed, and with B3LYP-D4's vibrations. Any CCSD(T) is Psi4 1.11's DLPNO, with MP2's correction to the basis limit and ωB97M-V's solvation. The separate reactants are the cluster alone, and the etchant with its waters, each at 1 mol/L but for water, which is pure. Every method's barrier is along the path whose top is the lowest found by ωB97M-V, though it may start from a minimum beside that path, and every method's highest free energy is on that same path, which needn't be the lowest by the other methods. These calculations missed their check against measurements. ωB97M-V's barriers are 13 kJ/mol (17%) off on average for molecules in water, and order 49 of 53 clearly different pairs rightly, but its differences are about as far off as the measured ones are large. Against films' etch rates it's 27 kJ/mol (30%) off for Si, Ge and their compounds, and 44 (54%) too low for metals' oxides. It orders only 24 of 35 clear pairs of films rightly, and wrongly makes nitride faster than silica in dilute HF, and Ge slower than Si in H₂O₂."], "members": [{"member": "SiF₃–OSiH₃", "ωB97M-V": 49.6, "PBE0-D3(BJ)": 52.0, "r²SCAN-D4": 42.1, "LC-ωPBE-D3(BJ)": 48.5, "ωB97M-V in C-PCM": 56.8}, {"member": "SiF₃–NHSiH₃", "ωB97M-V": 29.7, "PBE0-D3(BJ)": 31.4, "r²SCAN-D4": 25.7, "LC-ωPBE-D3(BJ)": 32.9, "CCSD(T)": 39.4, "ωB97M-V in C-PCM": 34.5}, {"member": "SiF₃–N(SiH₃)₂", "ωB97M-V": 44.0, "PBE0-D3(BJ)": 37.8, "r²SCAN-D4": 32.6, "LC-ωPBE-D3(BJ)": 36.0, "CCSD(T)": 60.4, "ωB97M-V in C-PCM": 47.8}, {"member": "SiF₃–CH₂SiH₃", "ωB97M-V": 149.5, "PBE0-D3(BJ)": 148.6, "r²SCAN-D4": 133.7, "LC-ωPBE-D3(BJ)": 147.0, "ωB97M-V in C-PCM": 150.7}]}, {"quantity": "the free energy of the whole reaction with the neutral reagent, between separate molecules with no explicit water at 25 °C, in kJ/mol", "methods_and_checks": ["Each cluster is a free molecule, whose name gives the bond that breaks after a dash, or as atoms 1 and 2 of its SMILES, and one step's rate isn't a film's etch rate. The functionals' values are def2-TZVPD single points by PySCF 2.15.1, in SMD water unless another continuum is named, on B3LYP-D4's structures, which a learned potential proposed, and with B3LYP-D4's vibrations. Any CCSD(T) is Psi4 1.11's DLPNO, with MP2's correction to the basis limit and ωB97M-V's solvation. The separate reactants are the cluster alone, and the etchant with its waters, each at 1 mol/L but for water, which is pure.", "Against eight measured equilibria, ωB97M-V's net reactions are 28 kJ/mol (109%) too favourable for the four in which HF replaces a borate's OH, and 6 (47%) off on average for the rest."], "members": [{"member": "SiF₃–OSiH₃", "ωB97M-V": 25.9, "PBE0-D3(BJ)": 25.7, "r²SCAN-D4": 24.9, "LC-ωPBE-D3(BJ)": 26.6, "CCSD(T)": 26.6, "ωB97M-V in C-PCM": 27.4}, {"member": "SiF₃–NHSiH₃", "ωB97M-V": -6.0, "PBE0-D3(BJ)": -4.5, "r²SCAN-D4": -9.4, "LC-ωPBE-D3(BJ)": -3.5, "CCSD(T)": -8.1, "ωB97M-V in C-PCM": -10.7}, {"member": "SiF₃–N(SiH₃)₂", "ωB97M-V": -13.8, "PBE0-D3(BJ)": -12.5, "r²SCAN-D4": -17.3, "LC-ωPBE-D3(BJ)": -10.6, "CCSD(T)": -16.5, "ωB97M-V in C-PCM": -17.0}, {"member": "SiF₃–CH₂SiH₃", "ωB97M-V": -57.2, "PBE0-D3(BJ)": -52.3, "r²SCAN-D4": -61.7, "LC-ωPBE-D3(BJ)": -52.1, "CCSD(T)": -61.6, "ωB97M-V in C-PCM": -63.7}], "agreement": {"margin": 4.0, "all methods": {"on_each_member's_sign": {"agree": 3, "disagree": 0, "too_close_to_tell": 1}, "on_each_pair's_order": {"agree": 6, "disagree": 0}}, "PBE0-D3(BJ) against ωB97M-V": {"on_each_member's_sign": {"agree": 4, "disagree": 0}, "on_each_pair's_order": {"agree": 6, "disagree": 0}, "mean_difference": 1.88, "mean_absolute_difference_as_percent_of_the_mean_size": 7.7, "mean_absolute_difference_in_changes_between_members_as_percent_of_their_mean_size": 6.0}, "r²SCAN-D4 against ωB97M-V": {"on_each_member's_sign": {"agree": 4, "disagree": 0}, "on_each_pair's_order": {"agree": 6, "disagree": 0}, "mean_difference": -3.1, "mean_absolute_difference_as_percent_of_the_mean_size": 12.1, "mean_absolute_difference_in_changes_between_members_as_percent_of_their_mean_size": 4.1}, "LC-ωPBE-D3(BJ) against ωB97M-V": {"on_each_member's_sign": {"agree": 3, "disagree": 0, "too_close_to_tell": 1}, "on_each_pair's_order": {"agree": 6, "disagree": 0}, "mean_difference": 2.88, "mean_absolute_difference_as_percent_of_the_mean_size": 11.2, "mean_absolute_difference_in_changes_between_members_as_percent_of_their_mean_size": 5.4}, "CCSD(T) against ωB97M-V": {"on_each_member's_sign": {"agree": 4, "disagree": 0}, "on_each_pair's_order": {"agree": 6, "disagree": 0}, "mean_difference": -2.12, "mean_absolute_difference_as_percent_of_the_mean_size": 9.6, "mean_absolute_difference_in_changes_between_members_as_percent_of_their_mean_size": 6.2}, "ωB97M-V in C-PCM against ωB97M-V": {"on_each_member's_sign": {"agree": 4, "disagree": 0}, "on_each_pair's_order": {"agree": 6, "disagree": 0}, "mean_difference": -3.22, "mean_absolute_difference_as_percent_of_the_mean_size": 15.5, "mean_absolute_difference_in_changes_between_members_as_percent_of_their_mean_size": 9.9}}}]}